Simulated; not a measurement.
{"formula": "FeTi2S4", "space_group": "C2/m", "property": "electron–phonon coupling and superconductivity", "method": {"name": "An attempt at harmonic phonons and their coupling to the electrons by linear response in r²SCAN, without spin–orbit coupling, and then at the isotropic Eliashberg equations, with an assumed μ* of 0.13, the conventional value (arXiv:cond-mat/9604124), which we take at the phonons' root mean square energy", "program": "dft", "known_error": "In our tests on 39 superconductors it gave 0.3 to 5.5 times the measured transition temperature, and typically 1.3 times, on 20 its λ was typically 1.5 times the value inferred from experiment, and a few metals that hardly superconduct, or don't, got transitions of up to 12 K."}, "notes": ["The DFT code relaxed the crystal again in r²SCAN, where its volume is 8.8% smaller, its cell's proportions change by 2% and its atoms move by up to 0.14 Å. Linear response gave its harmonic phonons and their coupling to the electrons, on a mesh that stands for a supercell 11 Å wide. The electrons' smearing of 0.4 eV, with which the phonons were calculated, can hide a weak charge-density wave. For the sums over the Fermi surface, the phonons and their coupling were interpolated onto a much denser mesh.", "Spin fluctuations are left out, and if they are strong here they would lower the transition, or remove it.", "The remaining notes are on the crystal's structure and ground state.", "Without a U, r²SCAN can turn an insulating sulfide or selenide with moments into a metal, as r²SCAN did GaV₄S₈ in our tests, though most such metals had no gap in HSE06 either.", "r²SCAN can give a metal moments that are too large, or that the real one lacks, and can choose the wrong order.", "r²SCAN puts the magnetic metals Cr, Fe and Co too low in energy beside many of their compounds, so this crystal's energy above the hull may be too high."], "caution": "Some of these results are doubtful; see the notes after them.", "values": {"electron_phonon_coupling_lambda": null, "superconducting_temperature_K": null}, "structure": {"cell": {"a": 12.979, "b": 3.441, "c": 5.982, "beta": 117.46}, "sites": [["Fe", "2a", 0, 0, 0], ["Ti", "4i", 0.2554, 0, 0.2391], ["S", "4i", 0.1208, 0, 0.7928], ["S", "4i", 0.3706, 0, 0.7071]], "relaxed_in": "r²SCAN", "starting_structure": "a calculated one from the Materials Project"}, "ground_state": {"method": "r²SCAN", "program": "dft", "energy_above_hull_meV_per_atom": 2, "magnetic_order": "ferrimagnetic"}, "notes_on_the_results": {"notes": ["No value is given. The ground state has moments, which a run in PBEsol didn't keep, and this calculation is of the crystal without them.", "The run's numbers follow all the same. They may be far off.", "Coupling: λ = 0.50, with 0.64 states per eV per atom at r²SCAN's Fermi level. The density of states is averaged over much less than 0.1 eV, and a mean over that range differs from it. The phonons that couple have a logarithmic mean of 24.8 meV and a root mean square of 28.9 meV, so λ⟨ω²⟩ = 423 meV². That product goes inversely as the mass of the atoms that move, so it weighs light atoms most, and compares the strength of scattering only between crystals of like masses. The highest phonon is 51.7 meV.", "Phonons under 23.9 meV give half of λ. By wavevector, the 39% of the zone that couples most strongly gives half. The three lowest of the 21 branches give 28%. By the atoms that move, Fe gives 0.08, Ti gives 0.18 and S gives 0.24.", "Transition: the isotropic Eliashberg equations give 2.0 K with an assumed repulsion of μ* = 0.13 at the phonons' root mean square energy, 3.3 K with 0.10 and 1.0 K with 0.16. McMillan's formula gives 2.2 K, and Allen and Dynes's 2.3 K.", "The anisotropic equations, which let the gap vary over the Fermi surface as it can in a clean crystal, and follow the density of states away from the Fermi level, give 2.5 K. At a quarter of that temperature, the middle 90% of the states at the Fermi level have gaps of 0.20 to 0.47 meV, a spread of 76% of their mean.", "The coupling makes the electrons 1 + λ = 1.50 times as heavy, and with that their heat capacity over the temperature is γ = 15.82 mJ/(mol K²) per formula unit. The bands alone give a plasma energy of E = 2.5 eV and a Fermi speed of v = 0.24 × 10⁶ m/s, in the mean over directions. Without defects, the London penetration depth is then ħc√(1 + λ)/E = 98 nm. Mitrović's fit gives a superconducting gap of Δ = 0.298 meV for the isotropic transition, and so a coherence length of ħv/(πΔ(1 + λ)) = 111 nm.", "With an eighth of the points on the mesh for the Fermi surface, λ comes out within 1%, and the transition within 0.1 K. The full mesh's density of states is within 3% of the converged one. The phonons' own mesh wasn't refined. At q = (0, 0, 0.5), q = (0.5, 0.5, 0) and q = (1, 0, −0.5) in the reciprocal axes of the cell that is given, where a distortion would double the primitive cell, the phonons are merely interpolated, so an instability there could be missed."]}, "run_times": {"this_property": ["r²SCAN single point (7 atoms, 80 k-points): 6 s on 4 vCPUs (AMD EPYC).", "r²SCAN single point (7 atoms, 972 k-points): 8 s on 16 vCPUs (AMD EPYC).", "r²SCAN relaxation (7 atoms, 384 k-points, 7 steps): 12 s on 16 vCPUs (AMD EPYC).", "r²SCAN DFPT electron–phonon coupling with its ground state, Boltzmann resistivity and Eliashberg equations (7 atoms, 324 k-points, 12-point q-mesh, 6,144-point fine k- and q-mesh): 65 min on 60 vCPUs (Intel Xeon).", "Together these used 65 vCPU-hours."]}}